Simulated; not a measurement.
{"material": "ZrAs on ZnO(0001)", "family": "contacts to zinc oxide and gallium oxide", "design": {"semiconductor": "ZnO", "face": "(0001)", "contact": "ZrAs"}, "name": "ZrAs on ZnO(0001)", "semiconductor": "ZnO", "semiconductor_face": "(0001)", "contact": "ZrAs", "contact_structure": "relaxed from COD 9008970", "contact_space_group": "P6_3/mmc", "spin": "none, so any magnetic order is left out", "terminating_element": null, "segregated_element": null, "method": "Periodic cells of alternating semiconductor and contact, each with two interfaces and its own orientation of the contact, which takes the strain. The learned potential PET-MAD chose each cell's endings and arrangement. Our DFT code then relaxed all but the semiconductor's middle in r²SCAN (PAW, 480 eV). A barrier joins r²SCAN's Fermi level to the bulk's HSE06 band edges through the electrostatic potential in that middle, with spin–orbit coupling in the valence edge. It is the named face's, and the interface energy is the mean of that face's and the opposite one's. The interface energy is against the bulk semiconductor and the strained contact, whose strain energy is the learned potential's, at the chemical potentials given, which are in the middle of any range that is left free, and against the pure element for any added atoms. That with no reservoir has each cell at the potentials that favour it least, of those that the two crystals allow. A relaxation has settled once its forces are under 0.12 eV/Å and the next step promises under 0.03 eV, or once they are under 0.35 eV/Å and two steps have gained under 0.03 eV.", "check_against_measurements": {"summary": "This method failed its comparison with measurements on such contacts. Against published electron barriers of 28 contacts on ZnO and β-Ga₂O₃, it was 0.57 eV off (root mean square), and 0.28 eV too low on average. The difference between two contacts was 0.75 eV off, which is worse than the 0.25 eV of predicting none, as it makes barriers vary with the metal far more than measured ones do. Compounds and interface energies are unchecked. That comparison came before the search was made to favour stoichiometric faces, and a rerun of most of its cases was still worse than predicting none. The calculated gaps of ZnO and β-Ga₂O₃ are only 2.50 and 4.19 eV, against a measured 3.35 (as quoted in Allen's thesis, University of Canterbury, 2008) and 4.88 (as quoted by Mock et al., Physical Review B 96, 245205, 2017), so hole barriers are probably too low. So these values are this method's, and aren't known to be a real contact's.", "properties": {}}, "notes": ["on this polar face the barrier is rough, as the potential's slope in the semiconductor's middle is followed in a straight line to the face", "arsenic's chemical potential is against its layers as r²SCAN relaxed them, which lie much further apart than in grey arsenic", "every interface is clean and at 0 K; the search lets the outer 3 to 4 Å of each crystal mix, which for a reactive metal can take up most or all of the contact, as that may be only 11 Å thick", "the search is short and can miss the lowest arrangement, and the barriers have no image lowering or band bending", "the k-mesh is shifted to leave out the zone's centre, so states at a band's very edge aren't sampled; a negative barrier means that the Fermi level lies in the band, and its size is rough", "VASP supplied the band edges' small steps from the k-mesh to the true extrema, and the spin–orbit shift", "in choosing the cells, any more or less O than a stoichiometric face has was priced at whichever end of the semiconductor's range of chemical potentials favours it least", "the search could add or remove outer atoms, so the element that meets the contact needn't be the one that usually ends this face"], "caution": "Some of these results are doubtful; see the notes after them.", "electron_barrier_eV": -0.24, "hole_barrier_eV": 2.74, "hse06_band_gap_eV": 2.5, "interface_energy_J_per_m2": -3.16, "interface_energy_with_no_reservoir_J_per_m2": 0.18, "values_are": "means over the cells", "cells_without_a_result": 0, "barrier_standard_error_eV": 0.27, "barrier_standard_error_is": "from the 0.27 eV by which such a contact's cells usually scatter", "chemical_potentials_against_the_elements_eV": {"Zn": -1.64, "O": -1.64, "Zr": -1.34, "As": -1.34}, "cells": [{"contact_face": "(0001)", "contact_strains_percent": [-2.4, -2.4], "area_angstrom2": 36.3, "formula": "As21O36Zn30Zr25", "electron_barrier_eV": -0.24, "hole_barrier_eV": 2.74, "interface_energy_J_per_m2": -3.16, "rough_electron_barrier_at_the_opposite_face_eV": 0.15, "depth_of_the_deepest_atom_whose_bonding_differs_from_the_bulks_angstrom": 5.5, "k_mesh": [6, 6, 1], "largest_force_eV_per_angstrom": 0.109, "relaxation_settled": true, "thickest_mixed_layer_angstrom": 2.3, "contact_atoms": 46, "contact_atoms_over_3.6_angstrom_from_the_semiconductors": 33, "structure_from_the_learned_potential": {"lattice_angstrom": [[6.478, 0.0, 0.0], [-3.239, 5.61, 0.0], [-0.485, -0.925, 48.269]], "species": ["Zr", "Zr", "Zr", "As", "As", "As", "Zr", "O", "O", "O", "O", "Zr", "Zn", "Zn", "O", "O", "O", "O", "Zn", "Zn", "Zn", "Zn", "O", "O", "O", "O", "Zn", "Zn", "Zn", "Zn", "O", "O", "O", "O", "Zn", "Zn", "Zn", "Zn", "O", "O", "O", "O", "Zn", "Zn", "Zn", "Zn", "O", "O", "O", "O", "Zn", "Zn", "Zn", "Zn", "O", "O", "O", "O", "Zn", "Zn", "Zn", "Zn", "Zn", "Zn", "Zn", "Zn", "O", "O", "Zr", "Zr", "O", "O", "O", "O", "O", "O", "Zr", "Zr", "Zr", "As", "As", "As", "Zr", "Zr", "Zr", "As", "As", "As", "Zr", "Zr", "Zr", "As", "As", "As", "Zr", "Zr", "Zr", "As", "As", "As", "Zr", "Zr", "Zr", "As", "As", "As", "Zr", "Zr", "Zr", "As", "As", "As"], "cartesian_positions_angstrom": [[0.52, 4.688, -15.011], [3.753, 2.786, -15.013], [0.485, 0.932, -15.011], [2.657, 0.974, -13.488], [-0.527, 2.782, -13.476], [2.627, 4.631, -13.408], [-1.627, 4.646, -11.712], [-0.018, 5.53, -10.71], [4.754, 2.933, -10.689], [0.17, 0.08, -10.653], [1.617, 2.776, -10.609], [1.714, 4.677, -10.264], [3.231, 1.823, -10.123], [-0.089, 1.983, -10.121], [1.645, 4.683, -8.251], [3.247, 1.839, -8.17], [-0.032, 1.881, -8.17], [-1.618, 4.666, -8.058], [4.834, 2.847, -7.507], [0.093, 0.024, -7.5], [-0.065, 5.589, -7.497], [1.617, 2.746, -7.508], [-0.008, 0.011, -5.538], [4.852, 2.798, -5.525], [0.013, 5.611, -5.536], [1.619, 2.808, -5.566], [1.625, 4.676, -4.898], [3.241, 1.867, -4.898], [-1.62, 4.671, -4.912], [-0.009, 1.877, -4.899], [1.619, 4.675, -2.929], [3.239, 1.87, -2.929], [-1.619, 4.675, -2.929], [0.0, 1.87, -2.929], [0.0, 0.0, -2.296], [4.858, 2.805, -2.296], [0.0, 5.61, -2.296], [1.619, 2.805, -2.296], [0.0, 0.0, -0.316], [4.858, 2.805, -0.316], [0.0, 5.61, -0.316], [1.619, 2.805, -0.316], [1.619, 4.675, 0.316], [3.239, 1.87, 0.316], [-1.619, 4.675, 0.316], [0.0, 1.87, 0.316], [1.619, 4.675, 2.296], [3.239, 1.87, 2.296], [-1.619, 4.675, 2.296], [0.0, 1.87, 2.296], [0.0, 0.0, 2.929], [4.858, 2.805, 2.929], [0.0, 5.61, 2.929], [1.619, 2.805, 2.929], [0.036, -0.038, 4.899], [4.848, 2.826, 4.912], [-0.002, 5.657, 4.954], [1.59, 2.785, 4.954], [1.613, 4.679, 5.242], [3.27, 1.908, 5.741], [-1.6, 4.666, 5.674], [-0.036, 1.871, 5.651], [2.432, 3.078, 7.972], [-3.816, 6.417, 7.737], [5.1, 3.446, 8.023], [1.953, 0.581, 7.896], [1.698, 4.866, 8.503], [-1.024, 1.912, 9.497], [1.224, 5.743, 10.279], [0.867, 1.836, 10.407], [6.445, 0.06, 10.972], [0.564, 3.81, 10.911], [2.913, 1.399, 10.934], [0.994, 1.869, 12.61], [4.372, 3.669, 12.621], [1.148, 5.682, 12.601], [-0.002, 3.784, 12.992], [3.293, 5.513, 13.06], [3.246, 1.889, 12.974], [-1.046, 5.63, 14.833], [2.149, 3.723, 14.835], [5.419, 1.862, 14.861], [0.009, 3.742, 16.526], [3.258, 5.604, 16.528], [3.258, 1.876, 16.53], [1.097, 1.87, 18.205], [4.336, 3.742, 18.21], [1.098, 5.608, 18.206], [0.019, 3.743, 19.987], [3.256, 5.614, 19.984], [3.256, 1.873, 19.986], [2.179, 3.744, 21.53], [-1.061, 5.613, 21.53], [5.416, 1.874, 21.531], [1.098, 1.876, 23.074], [4.337, 3.746, 23.075], [1.098, 5.615, 23.074], [0.019, 3.742, 24.846], [3.258, 5.613, 24.845], [3.257, 1.873, 24.845], [1.099, 1.875, 26.614], [4.337, 3.745, 26.614], [1.099, 5.615, 26.612], [2.179, 3.747, 28.165], [-1.057, 5.614, 28.165], [5.418, 1.874, 28.165], [0.02, 3.743, 29.713], [3.262, 5.616, 29.712], [3.258, 1.878, 29.711], [1.101, 1.875, 31.488], [4.337, 3.745, 31.49], [1.102, 5.614, 31.481]]}, "structure_relaxed_in_r2scan": {"lattice_angstrom": [[6.478, 0.0, 0.0], [-3.239, 5.61, 0.0], [-0.462, -0.911, 48.243]], "species": ["Zr", "Zr", "Zr", "As", "As", "As", "Zr", "O", "O", "O", "O", "Zr", "Zn", "Zn", "O", "O", "O", "O", "Zn", "Zn", "Zn", "Zn", "O", "O", "O", "O", "Zn", "Zn", "Zn", "Zn", "O", "O", "O", "O", "Zn", "Zn", "Zn", "Zn", "O", "O", "O", "O", "Zn", "Zn", "Zn", "Zn", "O", "O", "O", "O", "Zn", "Zn", "Zn", "Zn", "O", "O", "O", "O", "Zn", "Zn", "Zn", "Zn", "Zn", "Zn", "Zn", "Zn", "O", "O", "Zr", "Zr", "O", "O", "O", "O", "O", "O", "Zr", "Zr", "Zr", "As", "As", "As", "Zr", "Zr", "Zr", "As", "As", "As", "Zr", "Zr", "Zr", "As", "As", "As", "Zr", "Zr", "Zr", "As", "As", "As", "Zr", "Zr", "Zr", "As", "As", "As", "Zr", "Zr", "Zr", "As", "As", "As"], "cartesian_positions_angstrom": [[0.493, 4.638, -15.015], [3.689, 2.782, -15.018], [0.432, 0.876, -15.012], [2.615, 0.917, -13.541], [-0.602, 2.757, -13.521], [2.586, 4.594, -13.364], [-1.66, 4.632, -11.718], [-0.034, 5.539, -10.716], [4.779, 2.926, -10.666], [0.185, 0.083, -10.59], [1.616, 2.774, -10.584], [1.71, 4.685, -10.309], [3.237, 1.824, -10.129], [-0.079, 1.974, -10.098], [1.651, 4.69, -8.274], [3.254, 1.848, -8.163], [-0.021, 1.892, -8.136], [-1.606, 4.674, -8.0], [4.841, 2.846, -7.502], [0.084, 0.027, -7.507], [-0.036, 5.598, -7.503], [1.63, 2.771, -7.517], [-0.009, 0.014, -5.53], [4.854, 2.799, -5.508], [0.023, 5.615, -5.527], [1.624, 2.815, -5.564], [1.629, 4.681, -4.897], [3.241, 1.871, -4.9], [-1.616, 4.68, -4.924], [-0.003, 1.88, -4.903], [1.619, 4.675, -2.929], [3.239, 1.87, -2.929], [-1.619, 4.675, -2.929], [0.0, 1.87, -2.929], [0.0, 0.0, -2.296], [4.858, 2.805, -2.296], [0.0, 5.61, -2.296], [1.619, 2.805, -2.296], [0.0, 0.0, -0.316], [4.858, 2.805, -0.316], [0.0, 5.61, -0.316], [1.619, 2.805, -0.316], [1.619, 4.675, 0.316], [3.239, 1.87, 0.316], [-1.619, 4.675, 0.316], [0.0, 1.87, 0.316], [1.619, 4.675, 2.296], [3.239, 1.87, 2.296], [-1.619, 4.675, 2.296], [0.0, 1.87, 2.296], [0.0, 0.0, 2.929], [4.858, 2.805, 2.929], [0.0, 5.61, 2.929], [1.619, 2.805, 2.929], [0.076, -0.057, 4.879], [4.83, 2.815, 4.951], [0.047, 5.621, 4.899], [1.578, 2.777, 4.936], [1.66, 4.669, 5.264], [3.228, 1.854, 5.747], [-1.546, 4.682, 5.658], [-0.032, 1.833, 5.64], [2.465, 3.183, 8.037], [-3.96, 6.441, 7.745], [4.906, 3.72, 8.322], [1.892, 0.741, 7.813], [1.531, 4.914, 8.563], [-1.029, 1.956, 9.502], [1.198, 5.791, 10.343], [0.842, 1.868, 10.454], [6.417, 0.108, 11.024], [0.543, 3.834, 10.986], [2.907, 1.449, 10.988], [0.973, 1.875, 12.65], [4.372, 3.686, 12.619], [1.134, 5.71, 12.638], [0.005, 3.816, 13.057], [3.288, 5.518, 13.111], [3.249, 1.934, 13.032], [-1.063, 5.628, 14.889], [2.146, 3.733, 14.883], [5.396, 1.874, 14.915], [0.01, 3.747, 16.586], [3.252, 5.614, 16.585], [3.242, 1.891, 16.591], [1.093, 1.882, 18.293], [4.324, 3.756, 18.288], [1.089, 5.62, 18.286], [0.009, 3.746, 20.016], [3.25, 5.629, 20.021], [3.25, 1.878, 20.019], [2.17, 3.751, 21.574], [-1.069, 5.619, 21.576], [5.408, 1.882, 21.577], [1.088, 1.878, 23.136], [4.329, 3.75, 23.134], [1.093, 5.623, 23.132], [0.017, 3.757, 24.879], [3.252, 5.621, 24.88], [3.252, 1.887, 24.879], [1.088, 1.874, 26.624], [4.33, 3.75, 26.63], [1.093, 5.623, 26.629], [2.17, 3.748, 28.178], [-1.069, 5.622, 28.172], [5.413, 1.879, 28.17], [0.001, 3.743, 29.724], [3.25, 5.622, 29.736], [3.255, 1.872, 29.72], [1.099, 1.883, 31.456], [4.317, 3.739, 31.465], [1.084, 5.602, 31.458]]}}], "notes_on_the_results": {"notes": ["in cell 1 one or more of the contact's atoms have at least four O neighbours, as in their oxide, which the mixed layer's thickness can miss; the barrier is that of this reacted interface", "in cell 1 the two interfaces together hold much more O than the semiconductor's formula gives, as the search could add and remove atoms; a real contact with less O to draw on could have another barrier", "at electron barriers under 0.37 eV the Fermi level is inside r²SCAN's own conduction band, whose electrons may hold the barrier up", "in its cell the two crystals have mixed, so the interface isn't abrupt: the barrier there is that of the mixed layer found, and not of the contact's own crystal and face, and the interface energy includes the heat of that reaction, as far as this thin cell and short search let it go", "the search could add or remove atoms at the chemical potentials given, as if from a reservoir, and the interface energy includes what that gained; had the two crystals been their only source, with pure elements left over, the same cells would give 0.18 J/m², or less if those elements reacted in turn"]}, "run_times": ["structure search with the learned potential PET-MAD (112 atoms): 616 s on 16 vCPUs (AMD EPYC).", "r²SCAN relaxation in our DFT code (112 atoms): 142 s on 16 vCPUs (Intel Xeon).", "r²SCAN single point in our DFT code (112 atoms): 1,178 s on 16 vCPUs (Intel Xeon)."]}